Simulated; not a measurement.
{"formula": "ZnMo8O10", "space_group": "I4_1", "property": "band gap", "method": {"name": "HSE06, without phonons or spin–orbit coupling", "program": "our DFT code", "known_error": "In our one test on a magnet of a 4d or 5d metal HSE06's gap was about 2 eV wider than the measured one, and in 44 magnetic insulators of 3d metals it missed by 0.7 eV on average."}, "notes": ["Whether the gap is direct is judged in the zone of the magnetic cell, which is twice as large as the crystal's primitive cell and folds its bands.", "An atomic sphere holds only a third to three quarters of a 4d or 5d ion's spin.", "The remaining notes are on the crystal's structure and ground state.", "In r²SCAN+U, our DFT code puts Mo₂O₃, of which our lists have no measured sample, 0.2 eV per Mo below a mixture of Mo and MoO₂, with the metal at its fitted energy. VASP, whose U acts on other orbitals, puts it 0.1 eV above. So the energy of a reaction in which trivalent Mo changes its valence is unsure by a few tenths of an eV per Mo, which can bear on the energy above the hull.", "The gap in r²SCAN+U may be too narrow, but a U on Mo or W can also open a gap in a crystal that is really a metal.", "r²SCAN+U can choose the wrong magnetic order, or give one to a crystal that really has none.", "With a U, an order of the d orbitals can distort a crystal far more than it really does."], "caution": "Some of these results are doubtful; see the notes after them.", "structure": {"cell": {"a": 6.172, "c": 24.722}, "sites": [["Zn", "4a", 0, 0, 0], ["Mo", "8b", 0.0007, 0.2418, 0.7011], ["Mo", "8b", 0.0014, 0.7441, 0.5466], ["Mo", "8b", 0.0043, 0.2513, 0.3783], ["Mo", "8b", 0.0069, 0.7519, 0.8729], ["O", "8b", 0.0002, 0.77, 0.4625], ["O", "8b", 0.0012, 0.7423, 0.9561], ["O", "8b", 0.0011, 0.7499, 0.1272], ["O", "8b", 0.0032, 0.7614, 0.2941], ["O", "8b", 0.0054, 0.2734, 0.7882]], "relaxed_in": "r²SCAN+U (U = 2.7 eV on Mo)", "starting_structure": "a calculated one from the Open Quantum Materials Database"}, "values": {"band_gap_eV": 0.69, "gap_type": "indirect", "least_direct_gap_eV": 0.85, "sizes_of_the_largest_moments_within_atomic_spheres_μB": {"Mo": 1.07}}, "ground_state": {"method": "r²SCAN+U", "program": "our DFT code", "energy_above_hull_meV_per_atom": 292, "band_gap_eV": 1.12, "magnetic_order": "antiferromagnetic", "kind_of_order_is_decided_in_this_method": false}, "notes_on_the_results": {"notes": ["HSE06 can hold up moments and open a false gap in a compound of a 4d or 5d metal that is really a metal, as many ruthenates and molybdates are.", "The remaining notes are on the crystal's structure and ground state.", "The crystal's structure is within 0.1 Å of space group I4_1md.", "The crystal's relaxation began in space group I4_1md with 38 atoms in the primitive cell, and didn't keep that symmetry.", "Another structure of this formula, one from the Materials Project in space group Fddd, which starts out like the crystal and relaxes to a lower minimum that is 4% larger in volume, lies 12 meV per atom below the crystal.", "The lowest calculated mixture of competing phases rests on the fitted energy of Mo, with which that metal's compounds are usually off by 0.1 eV for each of its atoms, and seldom by over 0.3. Alloys and other metal-rich compounds of Mo are left out in r²SCAN+U, and one of them might lower the mixture.", "A U works against bonds between atoms of Mo or W, and favours moments in their place. In this crystal, atoms of Mo or W have moments, and their polyhedra share edges or faces. Not all such neighbours really bond. But if these do, their moments, their couplings and the gap may be false, and a form with shorter bonds may be more stable. An oxide may also seem much more stable than it is: of 36 with such moments, the U lowered the energy above the hull in 28, and by over 100 meV per atom in 11."]}, "run_times": {"this_property": ["Our DFT code, HSE06 single point with band energies, 2 runs (76 atoms, 9 k-points, bands at 2 k-points, spin-polarised): 4.4 to 4.7 min each on 32 vCPUs (Intel Xeon).", "Our DFT code, PBEsol+U single point, 2 runs (76 atoms, 9 k-points, spin-polarised): 20 to 31 s each on 16 vCPUs (Intel Xeon).", "Our DFT code, PBEsol+U search for the lowest filling of the orbitals (76 atoms, 9 k-points, spin-polarised, light settings): 11 min on 16 vCPUs (Intel Xeon).", "Together these used 8.0 vCPU-hours."]}}